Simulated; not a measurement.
{"formula": "K2AuP", "space_group": "Cmcm", "property": "point defect", "of": {"defect": "Ba on K's site"}, "method": {"name": "HSE06 supercell at one k-point, with the atoms held where r²SCAN+rVV10 left them after a search in PBEsol, and corrected for its size", "program": "VASP 6.6.1, with our DFT code for the band gap and the permittivities, and pydefect 0.10.1 for the correction"}, "notes": ["Charges from +1 to −1 were calculated, in a supercell of 48 atoms whose images lie 9.7 Å apart. There, at one mean-value k-point, away from Γ, VASP relaxed ten defect structures with PBEsol, and then, with r²SCAN+rVV10, the best at each charge that the defect held. A relaxation stops, often at its first step in the second functional, once it is predicted to gain under 4 meV more in the first or 8 meV in the second, and that gain is counted. One that runs out of steps may have up to 50 meV left. The size correction (after Kumagai and Oba) uses a static permittivity of 7.5 to 15.5 by axis.", "Only the nearest neighbours are listed, so longer bonds may be left out.", "A shallow level's depth isn't the hybrid's own, since the model takes its mass and permittivity from the study in r²SCAN.", "The remaining notes are on the crystal's structure and ground state.", "The gap in r²SCAN+rVV10 is typically 20 to 30% too narrow, by our tests."], "caution": "Some of these results are doubtful; see the notes after them.", "structure": {"cell": {"a": 9.68, "b": 7.396, "c": 6.086}, "sites": [["K", "8g", 0.1716, 0.3541, 0.25], ["Au", "4a", 0, 0, 0], ["P", "4c", 0, 0.7485, 0.25]], "relaxed_in": "r²SCAN+rVV10", "starting_structure": "a measured one from the Crystallography Open Database"}, "values": {"host_band_gap_eV": 1.49, "stable_charges": [1, 0], "transition_levels": [{"charges": "+1/0", "above_valence_band_eV": 1.46, "below_conduction_band_eV": 0.04, "kind": "shallow donor"}]}, "ground_state": {"method": "r²SCAN+rVV10", "program": "our DFT code", "energy_above_hull_meV_per_atom": 0, "magnetic_order": "none"}, "notes_on_the_results": {"notes": ["VASP then ran HSE06 on two of the defect's structures and on the perfect cell, with the atoms held. Those are the states that were stable in r²SCAN or might become so, and the hybrid hasn't tested any other charge. The valence-band top is the perfect cell's highest level, moved by r²SCAN's step from its k-point to the true top, and the gap of 1.5 eV is HSE06's by our DFT code. These values leave out spin–orbit coupling, which narrows the ground state's gap by 0.10 eV.", "As the Fermi level rises through the gap, the defect's charge goes from +1 to 0. (+1/0) is shallow: no deeper state of its electron was found, and a hydrogen-like model with a calculated band mass of 0.3 free-electron masses binds it by roughly 0.035 eV. No negative state was found to be stable in the gap.", "Counting from the valence-band top, the study from r²SCAN+rVV10's energies, in the same gap, has (+1/0) shallow, about 0.035 eV from the conduction-band bottom by a hydrogen-like model.", "At a charge of +1, it has 4 P at 3.20 to 3.42 Å, 4 Au at 3.43 to 3.68 Å and 5 K at 3.50 to 3.89 Å, where K had 4 P at 3.27 to 3.55 Å, 5 K at 3.32 to 3.73 Å and 4 Au at 3.45 to 3.69 Å.", "At a charge of −1 the extra electrons spread widely from each of the search's usual starting structures that settled in PBEsol, whose conduction band lies too low. So four distorted starting structures were relaxed again at a k-point where that band lies 0.50 eV higher. None gave a settled structure with those electrons localised in the gap. A DX centre isn't ruled out."], "on_the_method": {"known_error": "Twenty donors' levels were 0.13 eV from measured ones on average, but the eight deeper than 0.1 eV were 0.3 off and the worst 1.2."}}, "run_times": {"this_property": ["Our DFT code, r²SCAN single point, 2 runs (8 atoms): 8 s (48 k-points) and 9 s (180 k-points) on 4 vCPUs (AMD EPYC).", "Our DFT code, r²SCAN single point with band energies, 2 runs (8 atoms, 48 k-points): 8 s (bands at 8 k-points) and 9 s (bands at 70 k-points) on 4 vCPUs (AMD EPYC).", "Our DFT code, HSE06 single point with band energies (8 atoms, 105 k-points, bands at 1 k-point): 71 s on 16 vCPUs (AMD EPYC).", "Our DFT code, r²SCAN single point with band energies (8 atoms, 105 k-points, bands at 4 k-points): 8 s on 4 vCPUs (AMD EPYC).", "Our DFT code, r²SCAN DFPT Γ-point phonons, permittivity and Born charges with their ground state (8 atoms, 5×5×5 k-mesh, further k-points of its own for the field's response): 44 s on 16 vCPUs (AMD EPYC).", "pydefect, finite-size charge corrections, 10 runs: 2 to 4 s each on 4 vCPUs, summing to 25 s.", "Its runs, timed or not, include those on the perfect crystal, and the semilocal search for the defect's structures."]}}